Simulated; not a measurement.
{"series": "Permittivity and gap: Ruddlesden–Popper Sr₄Ti₃O₁₀ with n times 1 Zr for Ti, in the lowest arrangement found, stress-free", "what_changes": "the share", "about": "These values are gathered from the members' own records, and the series may have further members that aren't given here. A pair of members is compared in the methods that have both. The methods disagree on it if two put it in opposite orders, each by more than any stated margin, and it's otherwise too close to tell if one is within that margin. Signs are counted likewise. A percentage is null where the mean size is within the margin. Agreement between methods doesn't show that they're right.", "quantities": [{"quantity": "1000 over the mean static permittivity", "methods_and_checks": [{"for": ["n = 0"], "about": "DFT in VASP at 0 K, in small ordered cells, from structures that the learned potential PET-MAD proposed. Each functional has its own relaxations. A ferroelectric cell's permittivity is that of one frozen domain. So a dopant or strain that makes it more polar can lower it here, and yet raise it at room temperature, by bringing the Curie point nearer. No such permittivity has a check against measurements. Of the checks against measurements that bear on such cells, r²SCAN+rVV10 passed 2 and missed 2, as the members' records say."}, {"for": ["n = 1 in 2 formula units, Sr₈Ti₅ZrO₂₀", "n = 2 in 2 formula units, Sr₈Ti₄Zr₂O₂₀"], "about": "DFT in VASP at 0 K, in small ordered cells, from structures that the learned potential PET-MAD proposed. Each functional has its own relaxations. A ferroelectric cell's permittivity is that of one frozen domain. So a dopant or strain that makes it more polar can lower it here, and yet raise it at room temperature, by bringing the Curie point nearer. No such permittivity has a check against measurements. Of the checks against measurements that bear on such cells, r²SCAN+rVV10 passed 2 and missed 3, as the members' records say. It missed the check of changes with doping and alloying. A doped cell is one arrangement in one shape of cell, either of which can decide the sign of a change."}], "members": [{"member": "n = 0", "note": "Its own record lists a doubt.", "r²SCAN+rVV10": 5.4, "PBEsol": 2.0, "LDA": 6.7}, {"member": "n = 1 in 2 formula units, Sr₈Ti₅ZrO₂₀", "r²SCAN+rVV10": 7.5, "PBEsol": 5.2, "LDA": 9.9}, {"member": "n = 2 in 2 formula units, Sr₈Ti₄Zr₂O₂₀", "note": "As the cell repeats, its added Zr atoms form endless sheets of sites under 4 Å apart. Its own record lists a doubt.", "r²SCAN+rVV10": 7.2, "PBEsol": 16.0, "LDA": 10.6}], "agreement": {"margin": 0.3, "all methods": {"on_each_member's_sign": {"agree": 3, "disagree": 0}, "on_each_pair's_order": {"agree": 2, "disagree": 0, "too_close_to_tell": 1}}, "PBEsol against r²SCAN+rVV10": {"on_each_member's_sign": {"agree": 3, "disagree": 0}, "on_each_pair's_order": {"agree": 2, "disagree": 0, "too_close_to_tell": 1}, "mean_difference": 1.03, "mean_absolute_difference_as_percent_of_the_mean_size": 72.1, "mean_absolute_difference_in_changes_between_members_as_percent_of_their_mean_size": 581.0}, "LDA against r²SCAN+rVV10": {"on_each_member's_sign": {"agree": 3, "disagree": 0}, "on_each_pair's_order": {"agree": 2, "disagree": 0, "too_close_to_tell": 1}, "mean_difference": 2.37, "mean_absolute_difference_as_percent_of_the_mean_size": 35.3, "mean_absolute_difference_in_changes_between_members_as_percent_of_their_mean_size": 100.0}}}, {"quantity": "the permittivity between fields of ±1 MV/cm along the most polarisable axis", "methods_and_checks": [{"for": ["n = 0"], "about": "DFT in VASP at 0 K, in small ordered cells, from structures that the learned potential PET-MAD proposed. Each functional has its own relaxations. Of the checks against measurements that bear on such cells, r²SCAN+rVV10 passed none and missed 1, as the members' records say."}, {"for": ["n = 1 in 2 formula units, Sr₈Ti₅ZrO₂₀", "n = 2 in 2 formula units, Sr₈Ti₄Zr₂O₂₀"], "about": "DFT in VASP at 0 K, in small ordered cells, from structures that the learned potential PET-MAD proposed. Each functional has its own relaxations. Of the checks against measurements that bear on such cells, r²SCAN+rVV10 passed none and missed 1, as the members' records say. A doped cell is one arrangement in one shape of cell, either of which can decide the sign of a change."}], "members": [{"member": "n = 0", "note": "Its own record lists a doubt.", "r²SCAN+rVV10": 147.0, "PBEsol": 172.0, "LDA": 135.0}, {"member": "n = 1 in 2 formula units, Sr₈Ti₅ZrO₂₀", "r²SCAN+rVV10": 119.0, "PBEsol": 140.0, "LDA": 108.0}, {"member": "n = 2 in 2 formula units, Sr₈Ti₄Zr₂O₂₀", "note": "As the cell repeats, its added Zr atoms form endless sheets of sites under 4 Å apart. The field switches it in PBEsol. Its own record lists a doubt.", "r²SCAN+rVV10": 149.0, "PBEsol": 167.0, "LDA": 132.0}], "agreement": {"margin": 4.0, "all methods": {"on_each_member's_sign": {"agree": 3, "disagree": 0}, "on_each_pair's_order": {"agree": 2, "disagree": 0, "too_close_to_tell": 1}}, "PBEsol against r²SCAN+rVV10": {"on_each_member's_sign": {"agree": 3, "disagree": 0}, "on_each_pair's_order": {"agree": 2, "disagree": 0, "too_close_to_tell": 1}, "mean_difference": 21.3, "mean_absolute_difference_as_percent_of_the_mean_size": 15.4, "mean_absolute_difference_in_changes_between_members_as_percent_of_their_mean_size": 23.3}, "LDA against r²SCAN+rVV10": {"on_each_member's_sign": {"agree": 3, "disagree": 0}, "on_each_pair's_order": {"agree": 2, "disagree": 0, "too_close_to_tell": 1}, "mean_difference": -13.3, "mean_absolute_difference_as_percent_of_the_mean_size": 9.6, "mean_absolute_difference_in_changes_between_members_as_percent_of_their_mean_size": 20.0}}}, {"quantity": "the gap, in eV", "methods_and_checks": [{"for": ["n = 0"], "about": "DFT in VASP at 0 K, in small ordered cells, from structures that the learned potential PET-MAD proposed. Each functional has its own relaxations, but for the hybrids and any G₀W₀, which are on the r²SCAN+rVV10 structures. Of the checks against measurements that bear on such cells, HSE06 passed 1 and missed none, as the members' records say."}, {"for": ["n = 1 in 2 formula units, Sr₈Ti₅ZrO₂₀", "n = 2 in 2 formula units, Sr₈Ti₄Zr₂O₂₀"], "about": "DFT in VASP at 0 K, in small ordered cells, from structures that the learned potential PET-MAD proposed. Each functional has its own relaxations, but for the hybrids and any G₀W₀, which are on the r²SCAN+rVV10 structures. Of the checks against measurements that bear on such cells, HSE06 passed 1 and missed none, as the members' records say. A doped cell is one arrangement in one shape of cell, either of which can decide the sign of a change."}], "members": [{"member": "n = 0", "note": "Its own record lists a doubt.", "r²SCAN+rVV10": 2.27, "PBEsol": 1.87, "LDA": 1.88, "HSE06": 3.4, "dielectric-dependent hybrid": 3.45}, {"member": "n = 1 in 2 formula units, Sr₈Ti₅ZrO₂₀", "r²SCAN+rVV10": 2.33, "PBEsol": 1.92, "LDA": 1.92, "HSE06": 3.46, "dielectric-dependent hybrid": 3.59}, {"member": "n = 2 in 2 formula units, Sr₈Ti₄Zr₂O₂₀", "note": "As the cell repeats, its added Zr atoms form endless sheets of sites under 4 Å apart. Its own record lists a doubt.", "r²SCAN+rVV10": 2.4, "PBEsol": 2.14, "LDA": 1.89, "HSE06": 3.55, "dielectric-dependent hybrid": 3.76}], "agreement": {"margin": 0.02, "all methods": {"on_each_member's_sign": {"agree": 3, "disagree": 0}, "on_each_pair's_order": {"agree": 1, "disagree": 1, "too_close_to_tell": 1}}, "PBEsol against r²SCAN+rVV10": {"on_each_member's_sign": {"agree": 3, "disagree": 0}, "on_each_pair's_order": {"agree": 3, "disagree": 0}, "mean_difference": -0.357, "mean_absolute_difference_as_percent_of_the_mean_size": 15.3, "mean_absolute_difference_in_changes_between_members_as_percent_of_their_mean_size": 115.4}, "LDA against r²SCAN+rVV10": {"on_each_member's_sign": {"agree": 3, "disagree": 0}, "on_each_pair's_order": {"agree": 1, "disagree": 1, "too_close_to_tell": 1}, "mean_difference": -0.437, "mean_absolute_difference_as_percent_of_the_mean_size": 18.7, "mean_absolute_difference_in_changes_between_members_as_percent_of_their_mean_size": 92.3}, "HSE06 against r²SCAN+rVV10": {"on_each_member's_sign": {"agree": 3, "disagree": 0}, "on_each_pair's_order": {"agree": 3, "disagree": 0}, "mean_difference": 1.14, "mean_absolute_difference_as_percent_of_the_mean_size": 48.7, "mean_absolute_difference_in_changes_between_members_as_percent_of_their_mean_size": 15.4}, "dielectric-dependent hybrid against r²SCAN+rVV10": {"on_each_member's_sign": {"agree": 3, "disagree": 0}, "on_each_pair's_order": {"agree": 3, "disagree": 0}, "mean_difference": 1.27, "mean_absolute_difference_as_percent_of_the_mean_size": 54.3, "mean_absolute_difference_in_changes_between_members_as_percent_of_their_mean_size": 138.5}}}]}